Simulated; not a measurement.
{"formula": "LaEuAu2", "space_group": "P2_1/m", "property": "plasma frequency and Fermi velocity", "method": {"name": "r²SCAN", "program": "The DFT code and BoltzTraP2 26.3.1", "known_error": "In our tests on 28 metals, its plasma frequencies missed the measured ones by 13% in the median and were mostly too high, most of all in the magnets Fe and FeSn, at 1.7 and 2.6 times the measured."}, "notes": ["BoltzTraP2 interpolated the bands from 2620 irreducible k-points. The sums over the Fermi surface are at 300 K, without spin–orbit coupling. The plasma frequency is Drude's, unscreened. All electrons are taken to have one mean free path λ, which isn't calculated. Correlations that make electrons heavier are left out.", "These are the figures of the magnetic order that is given, and can change much with that order.", "The remaining notes are on the crystal's structure and ground state.", "r²SCAN puts Eu's filled 4f levels too high, which narrows the gap of a compound of divalent Eu or closes it, and its volume can be 5% too small.", "r²SCAN can choose the wrong magnetic order in a metal."], "caution": "The crystal's structure or ground state is in some doubt; see the notes after the results.", "structure": {"cell": {"a": 5.922, "b": 4.822, "c": 7.665, "beta": 91.46}, "sites": [["La", "2e", 0.1454, 0.25, 0.314], ["Eu", "2e", 0.3562, 0.25, 0.8144], ["Au", "2e", 0.654, 0.25, 0.4637], ["Au", "2e", 0.8553, 0.25, 0.9581]], "relaxed_in": "r²SCAN", "starting_structure": "a calculated one from the Open Quantum Materials Database"}, "values": {"plasma_frequency_eV": 2.43, "rms_fermi_velocity_1e5_m_per_s": 2.77, "resistivity_times_mean_free_path_1e-16_ohm_m2": 25.3, "lowest_plasma_frequency_eV": 2.33, "highest_plasma_frequency_eV": 2.56, "resistivity_times_mean_free_path_along_best_axis_1e-16_ohm_m2": 22.4, "resistivity_times_mean_free_path_along_worst_axis_1e-16_ohm_m2": 27.4}, "ground_state": {"method": "r²SCAN", "program": "dft", "energy_above_hull_meV_per_atom": 3, "magnetic_order": "antiferromagnetic", "kind_of_order_is_decided_in_this_method": false}, "notes_on_the_results": {"notes": ["The plasma frequency is 2.56 eV along b, 2.40 at 5° from [101] and 2.33 at 19° from [10−1], with a root mean square of 2.43. On their own k-mesh, these sums have 0.81 states per eV and atom at the Fermi level.", "The resistivity times λ is 22.4 × 10⁻¹⁶ Ω m² along b, 26.7 at 26° from [101] and 27.4 at 11° from [10−1], with a harmonic mean of 25.3.", "The remaining notes are on the crystal's structure and ground state.", "Learned potentials relaxed some other structures of this formula and put them higher, and DFT didn't calculate them, so one may still be lower.", "The magnetic order is undecided, since the lowest states are too close to rank with confidence."]}, "run_times": {"this_property": ["r²SCAN single point with band energies, 19 runs (16 atoms, 200 k-points, spin-polarised): from 75 s (bands at 54 k-points) to 7.0 min (bands at 320 k-points) on 16 vCPUs (Intel Xeon), summing to 61 min.", "BoltzTraP2, band interpolation and Boltzmann transport, 5 runs (16 atoms): from 8 s (46 bands, 54 irreducible k-points) to 63 s (48 bands, 2,620 irreducible k-points) on 4 vCPUs (AMD EPYC), summing to 1.7 min.", "Together these used 16 vCPU-hours."]}}